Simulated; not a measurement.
{"formula": "HfNiRhZn", "space_group": "I-4m2", "property": "Bader charges", "method": {"name": "r²SCAN, with Bader's analysis of the density", "program": "our DFT code", "known_error": "In our tests on over 100 crystals, our DFT code's and VASP's mean charges of an element differed by 0.01 e in the median, and by about 0.3 e at most, in perchlorates, where our DFT code's match a calculation with all the electrons."}, "notes": ["A Bader charge is not an oxidation state: in a salt it's usually smaller, and in an alloy it also counts how the atoms share the space.", "Our own script averages the atoms' charges, and gives any maximum of the density on a bond between two like atoms of a non-metal or metalloid to those atoms.", "Electrons between the atoms, as in an electride, count as an atom's unless the density has a maximum there.", "The values leave out spin–orbit coupling."], "structure": {"cell": {"a": 4.062, "c": 6.988}, "sites": [["Hf", "2a", 0, 0, 0], ["Ni", "2c", 0, 0.5, 0.25], ["Rh", "2d", 0, 0.5, 0.75], ["Zn", "2b", 0, 0, 0.5]], "relaxed_in": "r²SCAN", "starting_structure": "a calculated one from the Alexandria database"}, "values": {"mean_charges_e": {"Hf": 1.64, "Ni": -0.56, "Rh": -1.15, "Zn": 0.07}, "mean_basin_volumes_Å3": {"Hf": 12.5, "Ni": 14.0, "Rh": 18.6, "Zn": 12.5}}, "ground_state": {"method": "r²SCAN", "program": "our DFT code", "energy_above_hull_meV_per_atom": 46, "magnetic_order": "none"}, "run_times": {"this_property": ["Our DFT code, r²SCAN single point with Bader charges (4 atoms, 3,888 k-points): 46 s on 4 vCPUs (AMD EPYC)."]}}